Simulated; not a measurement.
{"formula": "Rh4CuIn3", "space_group": "P4/mmm", "property": "plasma frequency and Fermi velocity", "method": {"name": "r²SCAN", "program": "The DFT code and BoltzTraP2 26.3.1", "known_error": "In our tests on 28 metals, its plasma frequencies missed the measured ones by 13% in the median and were mostly too high, most of all in the magnets Fe and FeSn, at 1.7 and 2.6 times the measured."}, "notes": ["BoltzTraP2 interpolated the bands from 168 irreducible k-points. The sums over the Fermi surface are at 300 K, without spin–orbit coupling. The plasma frequency is Drude's, unscreened. All electrons are taken to have one mean free path λ, which isn't calculated. Correlations that make electrons heavier are left out."], "structure": {"cell": {"a": 4.45, "c": 6.267}, "sites": [["Rh", "4i", 0, 0.5, 0.2437], ["Cu", "1a", 0, 0, 0], ["In", "1b", 0, 0, 0.5], ["In", "1c", 0.5, 0.5, 0], ["In", "1d", 0.5, 0.5, 0.5]], "relaxed_in": "r²SCAN", "starting_structure": "a calculated one from the Alexandria database"}, "values": {"plasma_frequency_eV": 4.53, "rms_fermi_velocity_1e5_m_per_s": 5.51, "resistivity_times_mean_free_path_1e-16_ohm_m2": 15.0, "lowest_plasma_frequency_eV": 4.32, "highest_plasma_frequency_eV": 4.64, "resistivity_times_mean_free_path_along_best_axis_1e-16_ohm_m2": 14.6, "resistivity_times_mean_free_path_along_worst_axis_1e-16_ohm_m2": 15.9}, "ground_state": {"method": "r²SCAN", "program": "dft", "energy_above_hull_meV_per_atom": 11, "magnetic_order": "none"}, "notes_on_the_results": {"notes": ["The plasma frequency is 4.64 eV in the ab plane and 4.32 along c, with a root mean square of 4.53. On their own k-mesh, these sums have 0.40 states per eV and atom at the Fermi level.", "The resistivity times λ is 14.6 × 10⁻¹⁶ Ω m² in the ab plane and 15.9 along c, with a harmonic mean of 15.0."]}, "run_times": {"this_property": ["r²SCAN single point with band energies, 2 runs (8 atoms, 392 k-points): 15 s (bands at 72 k-points) and 18 s (bands at 168 k-points) on 4 vCPUs (AMD EPYC).", "r²SCAN single point with band energies (8 atoms, 392 k-points, bands at 320 k-points): 12 s on 16 vCPUs (AMD EPYC).", "BoltzTraP2, band interpolation and Boltzmann transport, 2 runs (8 atoms, 7 bands): 11 s (72 irreducible k-points) and 11 s (168 irreducible k-points) on 4 vCPUs (Intel Xeon).", "Together these used 6.9 vCPU-minutes."]}}